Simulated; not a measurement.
{"title": "A matched pair for the selective deposition of Mo: Mo(CO)₆, with no inhibitor, on Mo(110) and on Si₂N₂O", "precursor": "Mo(CO)₆ [hexacarbonylmolybdenum]", "co-reactant": "H₂ [hydrogen]", "series": ["Selective deposition: each precursor, with no inhibitor, on two surfaces. The first is bare Mo(110), and the second is amorphous Si₂N₂O with 1.7 NH₂, 3.4 OH and 3.4 NH per nm²", "Selective deposition: Mo(CO)₆ [hexacarbonylmolybdenum], with no inhibitor, on two surfaces. The first is bare Mo(110), and the second is each member in turn"], "method": "Plane-wave PAW DFT, on periodic slabs. Learned potentials quenched any glass and proposed the poses and paths, and r²SCAN+rVV10 refined the lowest, so it gives the structures, bond lengths and charges. The other functionals' energies are single points on those structures, with hybrids only where the slab has a gap. A lower pose or path may exist, and only a few sorts of first reaction were searched.", "known_errors": "Such calculations failed our test of whether they predict a measured selectivity. A kinetic rule, which we fixed beforehand, turned their energies into a call of growth on one surface, on the other, or with no selectivity. It was right for 22 of 50 published cases (44%), where always saying “no selectivity” is right for 25. Of the 25 selective cases it got 6 and had 3 backwards, and it called 9 of the other 25 selective. Where all the functionals agreed it was right for 19 of 38. On 24 further cases it got 11, as does that same guess. This tests the slabs, the energies and that rule together, and says nothing of any one energy's accuracy. The simpler comparisons of rates that are given here weren't tested themselves, and neither they nor the methods' agreement should be read as a forecast of whether or where a film grows. Each surface is one small, ideal patch, which is taken to stay as it is. A rate is that of the most reactive site that was found, however scarce, so a face with few such sites can seem as reactive as one with many. Steps, grain boundaries, dirt, later reactions, the precursor's decomposition in the gas and the growth of nuclei are left out, so a ratio of first steps' rates isn't a film's selectivity. This method's transition states missed our check against measurements: r²SCAN+rVV10 put 18 of 19, mostly of small molecules on silicon and metals, lower against the gas than experiments do, and was off by 0.38 eV on average (76% of their mean size, or 3.7 decades in a rate at 250 °C), and rev-vdW-DF2 by 0.30 eV (59%). A second check judged r²SCAN+rVV10's mean errors by pass marks that we fixed beforehand. Its measurements are mostly of small molecules, and its desorptions mostly of weakly bound ones, near 200 K. The 55 free-energy barriers to desorption from metals were 22% off, mostly too high, which passes, but is no better than guessing one value for all (rev-vdW-DF2 was 30% off, mostly too low, and misses). Without Au and Ag r²SCAN+rVV10's error is 32%, which would miss. The 31 on bare oxides and graphite were 18% off, which passes (rev-vdW-DF2 was 29% off, and misses). The 20 prefactors of desorption were 1.5 decades off, mostly too high, which only just passes, but is no better than guessing one value for all. The 16 free-energy barriers to a first reaction on metals were 26% off, mostly too low, which misses (rev-vdW-DF2 was 26% off, mostly too low, and misses). The 14 free-energy barriers to a layer's decomposition on metals were 51% off, mostly too high, which misses, and is no better than guessing one value for all (rev-vdW-DF2 was 50% off, and misses). The worst was four times too high, in a perfect layer that left its fragments no free site, and 3 more layers gave no value. The 10 chances that a precursor reacts at a collision were 4.2 decades off, too high in 8, which misses, and is no better than guessing one value for all (rev-vdW-DF2 was 4.0 decades off, too high in 8, and misses). About half of those references are our estimates from the dose that saturates a face, whereas the calculation is for its best site. The 12 chances that H₂ or CH₄ reacts at a collision with a metal were 1.6 decades off, too high in 12, which passes (rev-vdW-DF2 was 1.0 decades off, too high in 10, and passes). The 43 full layers' densities were 27% off, which misses. On metals the outcome was right for 42 of 43 molecules that react on heating, and 18 of 27 that leave whole, which misses. Another 5 of its slowest cases hadn't ended. No rate was checked for a precursor of Mo, Ru or Hf, on a native oxide, or for any precursor on a layer. The Si₂N₂O slab isn't in its lowest form. The values here count from the slab as it was prepared, unless they say otherwise.", "definitions": "Energies are electronic ones, in eV, with no zero-point term. A binding energy, a top and a reaction energy count from the surface and the molecule apart, and are negative where they lie lower. A reaction's top is its highest saddle, or what stands in for one, and its products may lie higher still. Its barrier is that top above the whole molecule's bound state, as it's given. No barrier was searched between that state and the gas or a path's start, so the desorption barrier is taken as the binding's size. A reaction's values are those of the site where its path was followed, and its product may lie lower at another. A table of the fastest reaction's rates takes each method's own fastest at each temperature. A star marks what is bound to the surface, and ·H a molecule or ligand that has taken up a hydrogen.", "rates": {"about": "Rates are by transition-state theory, from each named method's energies on r²SCAN+rVV10's structures, with a value for each temperature. The spread is the range of the methods' logarithms. rev-vdW-DF2 and optB88-vdW are close kin, so their agreement shows little. Gases are ideal, with their translation, rigid rotation, symmetry number and spin. Calculated vibrations are r²SCAN+rVV10's harmonic ones, of the whole molecule and of the surface's light atoms that it engages. A small imaginary one counts as real, and any under 50 cm⁻¹ is raised to that. Every site is taken to cover 0.2 nm², to match the calculated one, to ignore its neighbours and to trap each molecule that strikes it while it's empty. Desorption follows from that by detailed balance. “At once” marks a constant over kT/h, about 10¹³ s⁻¹, where this theory fails and no spread is given. A reaction's rate is how fast an unreacted site is converted for good, if that were its only reaction. A product can fall back until its by-product leaves, or until a further step uses it up, which is assumed to take a second. Only the time that a site spends unreacted is counted, so a rate can exceed that step's. An H atom that splits off an arriving molecule on a metal is assumed not to return. The rate includes the wait for a molecule, so it can't exceed the collisions, and methods that all reach that limit may still differ on the barrier. Tunnelling, other conformers and a weakly bound molecule's free gliding are left out, so the spread isn't the whole error. These are single steps on an ideal face, and not rates of growth.", "celsius": [150, 250, 350], "pressures_Pa": {"precursor": 10, "co-reactant": 100}}, "surfaces": {"Mo(110)": {"is": "bare Mo(110)", "work_function_eV": {"r²SCAN+rVV10": 4.74}}, "Si₂N₂O": {"is": "amorphous Si₂N₂O with 1.7 NH₂, 3.4 OH and 3.4 NH per nm²", "note": "This is one patch of 1.2 nm² of one glass, whose sites differ from each other and from other patches'. Its top has tetrahedra that share an edge, which may be unusually reactive.", "slab's_band_edges_from_the_vacuum_eV": {"r²SCAN+rVV10": {"highest_filled": -5.58, "lowest_empty": -1.13}, "HSE06-D3(BJ)": {"highest_filled": -6.24, "lowest_empty": -1.03}}}}, "precursor_on_the_clean_surfaces": {"Mo(110)": {"cell": "1.12 nm², 64 atoms before the gas, 3×3 k-points and 540 eV", "doubts": ["Some of these results are doubtful; see the notes after them."], "whole_molecule": {"held_by": "9 bonds between its C and the face's Mo, 4 bonds between its Mo and the face's Mo and 5 bonds between its O and the face's Mo", "shortest_distances_Å": {"its C to the face's Mo": 2.02, "its Mo to the face's Mo": 2.69, "its O to the face's Mo": 2.12}, "its_most_stretched_bond": "Mo–C, by 22%", "bader_charge_of_the_bound_molecule_e": -3.18, "binding_energy_eV": {"r²SCAN+rVV10": -5.35, "rev-vdW-DF2": -4.77, "optB88-vdW": -4.51, "spread": "0.84 eV (16%)"}, "vibrations": "calculated", "desorption": {"log10_prefactor_per_second_at_250_C": 20.0, "log10_rate_constant_per_second": {"r²SCAN+rVV10": [-44.3, -32.0, -23.7], "rev-vdW-DF2": [-37.4, -26.4, -19.0], "optB88-vdW": [-34.3, -23.9, -16.9], "spread": [10.0, 8.1, 6.8]}}}, "fastest_reaction_by_r²SCAN+rVV10_at_250_C": {"equation": "Mo(CO)₆ → Mo(CO)₅* + CO*", "doubts": ["Some of these results are doubtful; see the notes after them."], "sort": "scission of its Mo–CO bond", "lengths_at_its_top_Å": {"Mo–C, parting": 2.7}, "bader_charge_of_the_gas's_atoms_at_its_end_e": -3.06, "barrier_eV": {"r²SCAN+rVV10": 0.04, "rev-vdW-DF2": 0.15, "optB88-vdW": 0.19, "spread": "0.15 eV"}, "top_eV": {"r²SCAN+rVV10": -5.31, "rev-vdW-DF2": -4.62, "optB88-vdW": -4.32, "spread": "0.99 eV (19%)"}, "reaction_energy_eV": {"r²SCAN+rVV10": -5.92, "rev-vdW-DF2": -5.3, "optB88-vdW": -5.03, "spread": "0.89 eV (15%)"}, "vibrations": "calculated", "log10_prefactor_per_second_at_250_C": 12.5, "notes_on_the_results": {"doubts": ["One of its bonds parts where no saddle was located, so its saddle is that of another stage.", "Its reaction energy is that of a lower form of the product, to which no way was calculated."]}}, "log10_rate_of_the_fastest_reaction_per_site_per_second": {"r²SCAN+rVV10": [4.2, 4.1, 4.1], "rev-vdW-DF2": [4.2, 4.1, 4.1], "optB88-vdW": [4.2, 4.1, 4.1], "spread": [0.0, 0.0, 0.0]}, "notes_on_the_results": {"doubts": ["The bound molecule has a bond far longer than in the gas (Mo–C, by 22%), so it's only loosely called whole."]}}, "Si₂N₂O": {"cell": "1.18 nm², 115 atoms before the gas, 1×1 k-points and 540 eV", "whole_molecule": {"held_by": "no bond or hydrogen bond, going by distances", "shortest_distances_Å": {"its O to the face's Si": 3.17}, "bader_charge_of_the_bound_molecule_e": -0.03, "binding_energy_eV": {"r²SCAN+rVV10": -0.63, "rev-vdW-DF2": -0.49, "optB88-vdW": -0.74, "HSE06-D3(BJ)": -0.7, "ωB97M-V": -0.68, "spread": "0.25 eV (40%)"}, "vibrations": "calculated", "desorption": {"log10_prefactor_per_second_at_250_C": 16.9, "log10_rate_constant_per_second": {"r²SCAN+rVV10": [10.7, 11.9, 12.7], "rev-vdW-DF2": [12.4, "at once", "at once"], "optB88-vdW": [9.4, 10.8, 11.8], "HSE06-D3(BJ)": [9.9, 11.3, 12.2], "ωB97M-V": [10.1, 11.4, 12.3], "spread": [3.0, null, null]}}}, "fastest_reaction_by_r²SCAN+rVV10_at_250_C": {"equation": "Mo(CO)₆ → Mo(CO)₅* + CO", "sort": "loss of its CO to the gas", "lengths_at_its_top_Å": {"Mo–C, parting": 2.71, "Mo–O, forming": 2.73}, "barrier_eV": {"r²SCAN+rVV10": 1.2, "rev-vdW-DF2": 1.2, "optB88-vdW": 1.16, "HSE06-D3(BJ)": 1.22, "ωB97M-V": 1.22, "spread": "0.06 eV (5%)"}, "top_eV": {"r²SCAN+rVV10": 0.57, "rev-vdW-DF2": 0.71, "optB88-vdW": 0.42, "HSE06-D3(BJ)": 0.52, "ωB97M-V": 0.54, "spread": "0.29 eV (51%)"}, "reaction_energy_with_the_by_product_in_the_gas_eV": {"r²SCAN+rVV10": 0.31, "rev-vdW-DF2": 0.44, "optB88-vdW": 0.19, "HSE06-D3(BJ)": 0.18, "ωB97M-V": 0.16, "spread": "0.28 eV (90%)"}, "desorption_barrier_of_the_by_product_eV": {"r²SCAN+rVV10": 0.2, "rev-vdW-DF2": 0.13, "optB88-vdW": 0.2, "HSE06-D3(BJ)": 0.16, "ωB97M-V": 0.17, "spread": "0.07 eV (35%)"}, "vibrations": "calculated", "log10_prefactor_per_second_at_250_C": 13.1}, "log10_rate_of_the_fastest_reaction_per_site_per_second": {"r²SCAN+rVV10": [-7.5, -6.0, -5.0], "rev-vdW-DF2": [-9.1, -7.4, -6.1], "optB88-vdW": [-5.7, -4.6, -3.8], "HSE06-D3(BJ)": [-6.9, -5.6, -4.7], "ωB97M-V": [-7.2, -5.8, -4.8], "spread": [3.4, 2.8, 2.3]}}}, "co_reactant_on_the_clean_surface": {"Mo(110)": {"cell": "1.12 nm², 64 atoms before the gas, 3×3 k-points and 510 eV", "whole_molecule": {"held_by": "2 bonds between its H and the face's Mo", "shortest_distances_Å": {"its H to the face's Mo": 1.88}, "its_most_stretched_bond": "H–H, by 17%", "bader_charge_of_the_bound_molecule_e": -0.17, "binding_energy_eV": {"r²SCAN+rVV10": -0.5, "rev-vdW-DF2": -0.4, "optB88-vdW": -0.35, "spread": "0.15 eV (30%)"}, "vibrations": "calculated", "desorption": {"log10_prefactor_per_second_at_250_C": 14.5, "log10_rate_constant_per_second": {"r²SCAN+rVV10": [9.2, 10.2, 10.9], "rev-vdW-DF2": [10.3, 11.1, 11.7], "optB88-vdW": [10.9, 11.6, 12.1], "spread": [1.7, 1.4, 1.2]}}}, "fastest_reaction_by_r²SCAN+rVV10_at_250_C": {"equation": "H₂ → H* + H*", "sort": "scission of its H–H bond", "lengths_at_its_top_Å": {"H–H, parting": 1.06}, "bader_charge_of_the_gas's_atoms_at_its_end_e": -0.98, "barrier_eV": {"r²SCAN+rVV10": 0.05, "rev-vdW-DF2": 0.07, "optB88-vdW": 0.08, "spread": "0.03 eV"}, "top_eV": {"r²SCAN+rVV10": -0.45, "rev-vdW-DF2": -0.34, "optB88-vdW": -0.27, "spread": "0.18 eV (40%)"}, "reaction_energy_eV": {"r²SCAN+rVV10": -1.62, "rev-vdW-DF2": -1.41, "optB88-vdW": -1.33, "spread": "0.29 eV (18%)"}, "vibrations": "calculated"}, "log10_rate_of_the_fastest_reaction_per_site_per_second": {"r²SCAN+rVV10": [6.3, 6.2, 6.2], "rev-vdW-DF2": [6.3, 6.2, 6.1], "optB88-vdW": [6.2, 6.2, 6.1], "spread": [0.1, 0.0, 0.1]}}}, "comparison": {"about": "These are calculated steps on ideal slabs, and no forecast of whether or where a film grows, even where the methods agree. A rule that we built on such steps called 22 of 50 published cases of selective deposition rightly (44%), where always saying “no selectivity” gets 25. What follows comes from the same states as the rates above. The precursor's uptake is how often an empty site gains it for at least a second. Where the bound molecule stays that long, every collision is assumed to count, less any that a calculated saddle before that state turns back. Otherwise it's the collisions times the chance of its likeliest reaction that leaves its central atom there. It has a range where a product can fall back or carry that atom off, or where the whole molecule, if it ignored its neighbours, would fill most sites but leaves within a second, as the further step that uses that state up takes a second or no time. Where r²SCAN+rVV10 has a by-product leave within that second, its calculated exit is the further step, and gives no range.", "log10_of_the_precursor's_uptake_on_Mo(110)_over_that_on_Si₂N₂O": {"r²SCAN+rVV10": [11.7, 10.2, 9.1], "rev-vdW-DF2": [13.3, 11.5, 10.3], "optB88-vdW": [9.9, 8.8, 7.9], "spread": [3.4, 2.7, 2.4]}, "at_250_C": "By r²SCAN+rVV10, on Mo(110) the precursor binds by 5.4 eV and stays, and is assumed to be taken up at every collision, which is an upper limit, as any barrier on its way in is left out. On Mo(110) its bound state already has a bond far longer than in the gas, and so is partly reacted. On Si₂N₂O the precursor is taken up by reacting (Mo(CO)₆ → Mo(CO)₅* + CO), at about 10^-6 s⁻¹. Its calculated uptake is at least tenfold faster on Mo(110) by all 3 methods."}, "run_times": {"about": "Measured hours of all the calculations that this pair draws on, most of which other records share. A card is a GPU.", "programs": ["dft", "dft", "PET-MAD-S 1.6.0", "simple-dftd3 1.7"], "r²SCAN+rVV10": {"core_hours": 236.58}, "rev-vdW-DF2": {"core_hours": 15.99}, "optB88-vdW": {"core_hours": 15.38}, "HSE06-D3(BJ)": {"core_hours": 6.67}, "ωB97M-V": {"core_hours": 39.44, "card_hours": 0.01}, "searches, and other runs": {"core_hours": 73.13, "card_hours": 0.05}}}